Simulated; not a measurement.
{"formula": "RbY2CuS4", "space_group": "Cmcm", "property": "electronic permittivity and Born charges", "method": {"name": "HSE06 perturbation theory, with the ions held, on the structure from r²SCAN", "program": "dft", "known_error": "In our tests of HSE06 on 19 crystals without moments, the electronic permittivity was typically 2% from the measured one, and at worst 35% too low."}, "notes": ["The indices and the reflectance, at normal incidence, hold well below the gap and above the vibrations, and the polarisability is by Clausius and Mossotti's relation. A single permittivity is a mean over directions, and the single index and the reflectance follow from the mean electronic permittivity. The principal indices are listed lowest first, and the birefringence is their spread.", "Tensors have x along a and y in the plane of a and b, and a Born tensor is that of the atom at its site's listed position, with a row for each direction of the field. An element's sites are numbered in the structure's order.", "The structure's stability wasn't tested in HSE06.", "The remaining notes are on the crystal's structure and ground state.", "r²SCAN puts Cu's and Ag's filled d levels too high, so such a compound's gap is typically 0.6 to 1.1 eV too narrow, and can close."], "caution": "Some of these results are doubtful; see the notes after them.", "structure": {"cell": {"a": 3.975, "b": 13.706, "c": 13.747}, "sites": [["Rb", "4c", 0, 0.107, 0.25], ["Y", "8f", 0, 0.3656, 0.0618], ["Cu", "4c", 0, 0.8343, 0.25], ["S", "4a", 0, 0, 0], ["S", "4c", 0, 0.424, 0.25], ["S", "8f", 0, 0.2601, 0.6092]], "relaxed_in": "r²SCAN", "starting_structure": "a calculated one from the Materials Cloud three-dimensional crystals database, as copied in the data set Massive Atomic Diversity"}, "values": {"electronic_permittivity": 5.33, "refractive_index": 2.31, "principal_refractive_indices": [2.207, 2.339, 2.376], "birefringence": 0.169, "reflectance_below_the_gap": 0.156, "electronic_polarisability_Å3_per_formula_unit": 26.4, "electronic_permittivity_tensor": [[5.47, 0, 0], [0, 4.87, 0], [0, 0, 5.64]], "born_charges_e": [{"site": "Rb", "mean": 1.27, "tensor": [[1.11, 0, 0], [0, 1.54, 0], [0, 0, 1.18]]}, {"site": "Y", "mean": 3.87, "tensor": [[4.1, 0, 0], [0, 3.4, -0.01], [0, 0.3, 4.09]]}, {"site": "Cu", "mean": 0.38, "tensor": [[0.52, 0, 0], [0, 0.35, 0], [0, 0, 0.26]]}, {"site": "S1", "mean": -2.68, "tensor": [[-3.37, 0, 0], [0, -3.01, 0.88], [0, 0.78, -1.65]]}, {"site": "S2", "mean": -2.14, "tensor": [[-1.67, 0, 0], [0, -1.4, 0], [0, 0, -3.33]]}, {"site": "S3", "mean": -2.28, "tensor": [[-2.39, 0, 0], [0, -2.14, 0.37], [0, 0.54, -2.32]]}]}, "ground_state": {"method": "r²SCAN", "program": "dft", "energy_above_hull_meV_per_atom": 0, "magnetic_order": "none"}, "notes_on_the_results": {"notes": ["The DFT code puts the error of ε∞ from its k-points at 0.12, or 2.3% of its mean, which is within the 5% that we allow.", "Where the gap without exact exchange is narrow or closed, as it is here, HSE06's electronic permittivity can be far off."]}, "run_times": {"this_property": ["HSE06 single point (16 atoms, 24 k-points): 31 s on 16 vCPUs (Intel Xeon).", "HSE06 DFPT permittivity and Born charges with their ground state (16 atoms, 24 k-points, 96-point k-mesh for the field's response in a reduced basis, 6-point k-mesh for the exact exchange in that response): 55 min on 32 vCPUs (Intel Xeon).", "Together these used 29 vCPU-hours."]}}